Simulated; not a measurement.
{"material": "amorphous SiO₂/largely crystalline HfO₂ with an oxide layer of Pm, at 3.6×10¹⁴ cations/cm²", "family": "thinner and thicker dipole layers between amorphous silica and largely crystalline hafnia", "design": {"dopant": "Pm", "codopant": null, "share": 50, "cations": 4}, "added_cations_1e14_per_cm2": {"Pm": 3.63}, "method": "Learned potentials made this structure. NEP89 quenched the two films, and PET-MAD relaxed them, and then, with every mass set to 25 u, melted the middle of the stack at 5000 K, held it at 3200 K for 4.5 ps, cooled it to 1400 K in 9 ps and then to 100 K, and relaxed it. r²SCAN in our DFT code at 500 eV (PAW, Γ point, dipole correction) then relaxed it for up to 12 steps, towards 0.12 eV/Å. Atoms tagged 0 stayed where the potentials put them, and those tagged 2 moved as one body. The undoped stacks' and crystalline oxides' values were calculated beforehand in our DFT code, with the same PAW files. A threshold shift is the vacuum step of a blank, which is the same stack with a layer of HfO₂, less this stack's. The learned potential is poor for open 4f shells, so it melted La in place of Pm, and only the DFT relaxation tells the two apart. There Pm is trivalent, with its 4f electrons held in the core, so their levels are left out of the gap. The blank's layer has as many cations as this one. What HSE06 adds to the blank is taken from a blank with eight. No cell was tested for whether bonds still join the silica to the hafnia.", "check_against_measurements": "At this dose the method failed its check. With La, Al and Y, mean shifts from the blank were 0.165 V off, where predicting no shift gives 0.166, though the three came out in the measured order. From the stack with no layer, which wasn't the check's zero, they were 0.05 V off. The measured values were interpolated or scaled from other doses, and the other elements and quantities are unchecked at this one. No measured shift was compared for Pm.", "limits": "There is no silicon channel, gate metal or fixed charge, and the layer was put at the interface by hand. The potentials have no explicit long-range electrostatics. PET-MAD's energies favour large dipoles more than r²SCAN's do, so it probably exaggerates differences between layers. The slab's free faces can set its gap. The melt's height is fixed by an assumed volume for each oxide, which the added thickness mostly repeats.", "note": "This is one small glass. Its step scatters from glass to glass by 0.6 to 1.2 V, depending on the layer, so only the mean of many is a prediction. A state's shares are as our DFT code divides it among the atoms, and another division would give other shares.", "caution": "Some of these results are doubtful; see the notes after them.", "zero_of_the_shifts": "The blank only adds HfO₂ to HfO₂, which should shift nothing, yet its vacuum step lies 0.21 ± 0.05 V from that of the stack with no layer, for an unknown cause. So the zero of these shifts is unsure by about that much, and those from the blank were mostly more negative than the measured ones.", "threshold_shift_of_all_cells_V": {"mean": -0.421, "standard_error": 0.082, "cells": 128, "mean_from_the_stack_with_no_layer": -0.207}, "r2SCAN": {"vacuum_step_hafnia_less_silica_eV": -1.401, "slab_gap_eV": 4.293, "highest_filled_state_shares": {"Si": 0.0, "O": 0.95, "Hf": 0.04, "Pm": 0.01}, "lowest_empty_state_shares": {"Si": 0.0, "O": 0.39, "Hf": 0.61, "Pm": 0.0}, "threshold_shift_V": 0.22, "largest_force_left_eV_per_angstrom": 0.102, "dopants": {"Pm": {"effective_coordination_number": 5.38, "oxygen_bond_angstrom": 2.369, "share_of_its_oxygens_on_Si": 0.62, "share_of_its_oxygens_on_Hf": 0.52}}, "Si_O_Si_bridges": 42, "oxygens_on_one_Si": 11, "O_O_bonds": 0}, "structure_from_the_learned_potentials": {"cell_angstrom": [10.5, 10.5, 28.0], "elements": "Si Si O O O Si O Si Si O O Si O O Si O O O O O O Si O O Si Si Si Si O O O Si O O O O Si O Si O O O O O Si O O O Si O O Si O Si O O Si O O O Si O Si O O O O O Si O Si O O O O Hf O Hf O Hf O O Hf O Hf Hf O O Hf O O O Hf O Hf O Hf O O O Hf O Hf O Hf Hf O Hf O O O O O O O O O O O O Hf O O O O Hf Hf O O Hf O O O Hf Hf Hf O Hf O O Hf O O O O O O O Pm O O Pm Pm Pm", "tags": "0110110001000111101101101011110110011101111111001001001110100000110001002121111122221222211212122111112211122121112121212212121212222122211122111111111111", "positions_angstrom": [[5.265, 9.789, 6.232], [7.586, 5.744, 9.26], [8.872, 6.898, 14.324], [4.364, 3.748, 6.637], [8.638, 5.265, 10.395], [8.312, 5.837, 15.445], [2.082, 4.79, 7.288], [4.171, 7.804, 8.245], [0.012, 1.104, 6.959], [1.578, 1.12, 12.505], [4.382, 6.175, 7.965], [0.307, 8.926, 5.967], [2.952, 1.602, 7.442], [1.363, 5.927, 13.428], [9.47, 8.74, 11.297], [6.846, 5.324, 14.918], [6.688, 5.843, 12.435], [5.263, 8.869, 7.61], [10.261, 3.432, 11.439], [2.165, 4.339, 15.171], [6.665, 4.502, 8.758], [3.846, 8.382, 11.368], [1.804, 2.94, 9.165], [0.81, 10.486, 6.071], [2.827, 5.32, 14.062], [8.231, 9.89, 6.204], [1.227, 6.76, 12.028], [6.622, 7.192, 11.623], [3.212, 4.326, 12.782], [4.04, 1.896, 11.999], [0.596, 0.721, 8.457], [6.905, 4.592, 13.444], [8.305, 3.854, 13.285], [3.448, 6.298, 5.596], [4.139, 8.991, 5.306], [8.004, 8.133, 12.172], [2.885, 0.81, 11.646], [7.068, 2.493, 10.444], [2.056, 1.378, 8.775], [2.706, 7.326, 11.784], [9.349, 8.188, 9.804], [7.701, 9.574, 17.049], [6.711, 6.912, 10.047], [5.664, 3.582, 13.227], [10.152, 4.639, 10.39], [9.284, 1.835, 15.398], [1.498, 8.148, 5.176], [10.365, 4.466, 8.764], [8.162, 8.304, 13.938], [6.758, 9.815, 5.546], [2.825, 8.132, 7.387], [5.984, 3.334, 9.668], [8.307, 6.558, 8.057], [2.994, 7.885, 5.779], [3.979, 8.24, 9.771], [2.742, 0.658, 10.022], [4.432, 3.452, 12.169], [8.932, 0.849, 6.596], [0.173, 8.018, 12.148], [9.318, 9.075, 5.278], [3.603, 5.219, 6.857], [0.397, 2.699, 6.849], [4.455, 2.186, 7.244], [5.073, 0.924, 6.406], [4.898, 3.999, 10.706], [0.702, 5.818, 10.847], [5.297, 2.321, 8.643], [10.45, 8.149, 7.386], [1.056, 3.74, 7.957], [5.31, 8.032, 11.977], [9.045, 8.014, 8.215], [8.076, 9.159, 7.637], [2.113, 5.554, 22.764], [4.081, 1.726, 16.961], [9.109, 5.554, 22.76], [9.218, 8.272, 17.687], [3.854, 9.488, 17.131], [3.977, 5.591, 18.67], [2.083, 9.601, 19.118], [7.278, 0.328, 18.661], [9.102, 2.745, 22.82], [2.108, 0.304, 22.77], [0.36, 1.596, 22.398], [0.364, 0.342, 20.814], [9.024, 3.06, 17.064], [9.116, 9.433, 21.3], [9.114, 0.305, 22.772], [0.359, 3.068, 21.012], [3.861, 6.844, 22.396], [7.304, 4.153, 17.265], [5.69, 6.698, 18.171], [5.611, 7.994, 22.823], [7.355, 5.688, 18.666], [5.606, 0.303, 22.756], [2.032, 8.502, 17.195], [7.369, 0.337, 20.814], [2.112, 4.181, 21.293], [1.496, 1.817, 15.37], [2.118, 4.739, 19.186], [2.006, 1.599, 18.403], [5.604, 2.97, 17.575], [5.663, 9.677, 19.157], [9.106, 4.179, 21.294], [7.347, 5.59, 20.814], [0.277, 5.416, 18.669], [3.928, 0.357, 18.563], [9.209, 1.566, 18.44], [5.604, 4.184, 21.297], [2.113, 2.746, 22.821], [9.14, 9.526, 14.359], [2.111, 7.996, 22.822], [7.076, 1.613, 16.885], [0.449, 7.081, 17.5], [9.087, 4.331, 19.085], [7.366, 8.314, 21.011], [0.227, 9.715, 17.145], [5.606, 5.552, 22.775], [9.092, 9.628, 19.221], [3.849, 0.335, 20.809], [9.398, 4.682, 15.652], [5.612, 9.425, 21.293], [5.604, 2.744, 22.821], [3.138, 6.888, 17.48], [3.862, 8.31, 21.003], [8.975, 6.889, 19.095], [3.856, 1.594, 22.39], [2.329, 2.916, 16.756], [3.858, 3.058, 20.996], [5.658, 4.351, 19.207], [7.36, 6.843, 22.398], [0.364, 8.314, 21.001], [0.366, 5.591, 20.809], [7.354, 3.064, 21.002], [0.398, 0.488, 18.74], [0.364, 6.848, 22.392], [2.113, 9.432, 21.295], [3.865, 5.587, 20.812], [7.822, 0.431, 15.323], [5.635, 1.639, 19.017], [9.468, 10.278, 11.513], [7.357, 1.598, 22.392], [9.116, 7.994, 22.824], [8.022, 6.742, 16.77], [4.011, 4.226, 17.198], [2.101, 8.664, 15.263], [7.036, 0.958, 13.715], [0.47, 3.727, 17.41], [6.745, 8.617, 14.569], [0.981, 10.286, 14.334], [3.953, 6.316, 14.526], [3.437, 9.803, 12.013], [8.336, 1.764, 11.987], [5.086, 7.653, 16.013], [0.246, 3.521, 13.897]]}, "structure_after_r2SCAN": {"cell_angstrom": [10.5, 10.5, 28.0], "elements": "Si Si O O O Si O Si Si O O Si O O Si O O O O O O Si O O Si Si Si Si O O O Si O O O O Si O Si O O O O O Si O O O Si O O Si O Si O O Si O O O Si O Si O O O O O Si O Si O O O O Hf O Hf O Hf O O Hf O Hf Hf O O Hf O O O Hf O Hf O Hf O O O Hf O Hf O Hf Hf O Hf O O O O O O O O O O O O Hf O O O O Hf Hf O O Hf O O O Hf Hf Hf O Hf O O Hf O O O O O O O Pm O O Pm Pm Pm", "tags": "0110110001000111101101101011110110011101111111001001001110100000110001002121111122221222211212122111112211122121112121212212121212222122211122111111111111", "positions_angstrom": [[5.265, 9.789, 6.232], [7.619, 5.714, 9.26], [9.085, 6.42, 14.068], [4.364, 3.748, 6.637], [8.668, 5.226, 10.404], [8.604, 5.331, 15.2], [2.082, 4.79, 7.288], [4.171, 7.804, 8.245], [0.012, 1.104, 6.959], [1.575, 1.062, 12.507], [4.382, 6.175, 7.965], [0.307, 8.926, 5.967], [2.952, 1.602, 7.442], [1.476, 5.794, 13.453], [9.575, 8.653, 11.297], [7.006, 5.065, 14.862], [6.629, 5.754, 12.436], [5.263, 8.869, 7.61], [10.304, 3.299, 11.39], [2.352, 4.093, 15.114], [6.665, 4.502, 8.758], [3.887, 8.282, 11.375], [1.812, 2.937, 9.165], [0.81, 10.486, 6.071], [2.933, 5.14, 14.018], [8.231, 9.89, 6.204], [1.33, 6.624, 12.048], [6.653, 7.108, 11.621], [3.113, 4.09, 12.695], [4.064, 1.735, 11.952], [0.596, 0.721, 8.457], [6.867, 4.417, 13.345], [8.206, 3.627, 13.089], [3.448, 6.298, 5.596], [4.139, 8.991, 5.306], [8.146, 7.912, 12.115], [2.869, 0.694, 11.625], [7.155, 2.427, 10.38], [2.056, 1.378, 8.775], [2.829, 7.133, 11.757], [9.399, 8.181, 9.788], [8.06, 9.077, 16.849], [6.725, 6.86, 10.045], [5.562, 3.469, 13.257], [10.17, 4.565, 10.403], [9.638, 1.279, 15.074], [1.498, 8.148, 5.176], [10.365, 4.466, 8.764], [8.42, 7.867, 13.836], [6.758, 9.815, 5.546], [2.825, 8.132, 7.387], [6.052, 3.287, 9.661], [8.307, 6.558, 8.057], [2.994, 7.885, 5.779], [3.997, 8.226, 9.772], [2.705, 0.606, 10.009], [4.419, 3.296, 12.123], [8.932, 0.849, 6.596], [0.317, 7.926, 12.098], [9.318, 9.075, 5.278], [3.603, 5.219, 6.857], [0.397, 2.699, 6.849], [4.455, 2.186, 7.244], [5.073, 0.924, 6.406], [4.95, 3.902, 10.719], [0.76, 5.685, 10.887], [5.297, 2.321, 8.643], [10.45, 8.149, 7.386], [1.056, 3.74, 7.957], [5.386, 8.031, 11.961], [9.045, 8.014, 8.215], [8.076, 9.159, 7.637], [2.478, 5.023, 22.511], [4.391, 1.274, 16.789], [9.473, 5.023, 22.508], [9.597, 7.793, 17.452], [4.252, 8.999, 16.85], [4.343, 5.13, 18.407], [2.455, 9.119, 18.838], [7.644, -0.177, 18.42], [9.466, 2.214, 22.567], [2.472, -0.228, 22.517], [0.724, 1.064, 22.145], [0.728, -0.189, 20.562], [9.364, 2.543, 16.751], [9.48, 8.902, 21.048], [9.478, -0.226, 22.519], [0.724, 2.537, 20.759], [4.225, 6.313, 22.143], [7.674, 3.645, 17.017], [6.08, 6.192, 17.905], [5.975, 7.463, 22.57], [7.747, 5.18, 18.428], [5.971, -0.228, 22.504], [2.381, 8.06, 16.887], [7.733, -0.194, 20.561], [2.476, 3.65, 21.04], [1.845, 1.509, 15.2], [2.482, 4.226, 18.878], [2.32, 1.165, 18.2], [5.954, 2.477, 17.348], [6.017, 9.166, 18.91], [9.471, 3.648, 21.042], [7.711, 5.059, 20.561], [0.613, 4.944, 18.428], [4.291, -0.156, 18.314], [9.559, 1.075, 18.164], [5.968, 3.653, 21.044], [2.478, 2.215, 22.568], [9.435, 9.038, 14.284], [2.475, 7.465, 22.569], [7.416, 1.125, 16.631], [0.841, 6.625, 17.28], [9.431, 3.841, 18.86], [7.73, 7.783, 20.758], [0.571, 9.282, 16.893], [5.971, 5.021, 22.522], [9.472, 9.132, 18.987], [4.213, -0.196, 20.556], [9.666, 4.132, 15.299], [5.976, 8.894, 21.04], [5.968, 2.213, 22.568], [3.523, 6.456, 17.236], [4.226, 7.779, 20.751], [9.363, 6.402, 18.879], [4.22, 1.064, 22.137], [2.664, 2.551, 16.628], [4.222, 2.527, 20.743], [6.014, 3.854, 18.958], [7.725, 6.312, 22.145], [0.728, 7.783, 20.748], [0.73, 5.06, 20.556], [7.718, 2.533, 20.749], [0.746, 0.016, 18.506], [0.728, 6.317, 22.139], [2.477, 8.901, 21.042], [4.23, 5.056, 20.56], [8.036, -0.044, 15.056], [6.006, 1.136, 18.782], [9.555, 10.178, 11.591], [7.721, 1.066, 22.139], [9.48, 7.463, 22.571], [8.49, 6.208, 16.571], [4.401, 3.784, 16.929], [2.295, 8.398, 14.996], [7.266, 0.617, 13.497], [0.742, 3.267, 17.18], [7.027, 8.252, 14.492], [1.075, 10.04, 14.287], [4.161, 6.046, 14.384], [3.342, 9.671, 12.006], [8.454, 1.691, 11.888], [5.449, 7.175, 15.878], [0.757, 3.093, 13.689]]}, "notes_on_the_results": {"known_limit": "Where our DFT code holds a lanthanide's 4f shell in the core, it uses pslibrary's PAW files with an added f projector. That projector was set by agreement with VASP, so a repeat in VASP isn't wholly independent. "}, "run_times": ["melt and quench of 2 cells with the learned potential PET-MAD, 64 runs (154 atoms): 2,827 to 5,290 s each on 4 vCPUs (AMD EPYC).", "r²SCAN relaxation in our DFT code, 128 runs (154 atoms): 116 to 854 s each on 16 vCPUs (AMD EPYC, Intel Xeon).", "HSE06 single point in our DFT code, 4 runs (154 atoms): 492 to 603 s each on 16 vCPUs (AMD EPYC)."]}